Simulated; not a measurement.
{"film": "amorphous In₂O₃", "guest": "Ag", "charge": "+1", "method": "Plane-wave PAW DFT in our DFT code, at Γ, in fixed periodic cells with one added atom of the guest. Many starts were proposed by a learned potential, and r²SCAN found every structure here, with a cutoff of 330 eV, coarse grids and a held total spin. Energies are single points at those structures, with a free spin and the program's search for lower electronic states, in r²SCAN, r²SCAN+rVV10 and PBEsol at 570 eV, and in HSE06 and DD-PBE0 at 510 eV. (The cutoffs are smooth, and the program's warnings quote their upper ends, 10% higher.) Another method may prefer another site, spin or path than r²SCAN's. DD-PBE0 is PBE0 with 1/ε∞ of exact exchange, here 0.23. A full shell with a wide gap was tested for a magnetic state only in r²SCAN. There is no spin–orbit coupling, and no thermal or zero-point term. A cell's highest filled and lowest empty Kohn–Sham levels are given where they lie at the guest, shifted for its images, which can put them outside the gap.", "cells": "The film is modelled by 6 periodic cells, with no surface, which were chosen from 8 for a low energy and a wide gap. First the learned potential PET-MAD-S 1.6 quenched them from the melt at a median rate of about 60 K/ps, with springs to keep hot anions from pairing. r²SCAN, in an earlier build of our DFT code, then aged each by keeping whichever of over 100 local disturbances lowered it, and r²SCAN+rVV10 relaxed it to zero stress. This record uses 2 of them.", "check_against_measurements": "This film and charge haven't been checked. In the method's main check, which it missed, singly charged ions' barriers in SiO₂ and As₂Se₃ were about a quarter too low. Six looser comparisons were from 56% too low to 31% too high, and four disputed or doubtful measurements were missed by factors of 2 to 9.", "known_errors": "Cells' barriers scatter by a median 21% of their mean. A missed chain leaves a barrier too high, and a missed site too low. Searched twice as hard from another seed, 11 barriers under 2.8 eV moved by a mean of 7% (37% at worst). Higher ones are usually too high: 11 moved by a mean of 12% (39% at worst), mostly downwards. The RPA, at r²SCAN's structures, differed from 113 full shells' barriers by a mean of 4%, and VASP's r²SCAN from 14 barriers by 1%. In cells four times as large, 9 barriers at charge +1 moved by a mean of 1.4%, and 3 other saddles weren't found again. Real films have rarer and deeper traps, and other defects, than a few small cells do.", "film_alone": {"atoms_in_a_cell": {"In": 42, "O": 63}, "density_g_per_cm3": 7.13, "r²SCAN_permittivity_at_Γ_as_a_median_of_three_cells": {"static": 15.25, "optical": 4.4}, "gap_at_Γ_eV": {"r²SCAN": 1.14, "r²SCAN+rVV10": 1.1, "PBEsol": 0.56, "HSE06": 2.1, "DD-PBE0": 2.64}}, "definitions": "A cell's barrier is the highest top on the lowest chain of hops found that takes the guest from its lowest site to a site at least 10 Å away, and counts from the lowest site. The search, in r²SCAN, pulled the guest from the low sites in many directions, ran elastic bands between some of them, converged the saddles that mattered, and relaxed to both sides of each. The other methods were run only at the first site and r²SCAN's one or two highest tops, so they can miss their own highest. It's that atom's own barrier, with no field and no other defect. The charge is the whole cell's, and the barrier has no correction for its images. The film's strain energy is that of its atoms as they stand, with the guest taken away, over the untouched film. Its lasting change compares the last site with the first, each emptied and relaxed. Two of the film's atoms count as bonded up to 0.33 Å over their covalent radii's sum, unless both are Si, Ge, B or P and they share two or more N, O or C neighbours. A bond is listed as broken or made only if their distance also changes by over 0.5 Å, and a metal's contacts with metals, Si or Ge aren't listed.", "this_charge's_mean_energy_over_the_stablest_at_mid-gap_eV": {"r²SCAN": 0.0, "HSE06": 0.05}, "mean_barrier_eV": {"r²SCAN": 1.76, "r²SCAN+rVV10": 1.76, "PBEsol": 1.56, "HSE06": 1.75, "DD-PBE0": 1.77}, "methods_spread_percent_of_r²SCAN's": 12, "methods_agree_on_the_cells'_order": false, "rates": {"about": "log₁₀ of the rate a second of such a move, from each method's mean barrier, with an assumed prefactor of 10¹³ a second, no field, and the film and the charge unchanged. An error of 0.2 eV is 1.5 powers of ten at 400 °C.", "100 °C": {"r²SCAN": -10.8, "r²SCAN+rVV10": -10.8, "PBEsol": -8.1, "HSE06": -10.6, "DD-PBE0": -10.9, "r²SCAN's_slowest_and_fastest_cells": [-11.9, -9.7]}, "400 °C": {"r²SCAN": -0.2, "r²SCAN+rVV10": -0.2, "PBEsol": 1.3, "HSE06": -0.1, "DD-PBE0": -0.3, "r²SCAN's_slowest_and_fastest_cells": [-0.8, 0.4]}}, "by_cell": {"cell 1": {"search": "375 pulls and 31 bands met 97 sites and 32 converged saddles, in 10,837 force calls, of which the last 3,966 gained little or nothing.", "barrier_eV": {"r²SCAN": 1.84, "r²SCAN+rVV10": 1.84, "PBEsol": 1.53, "HSE06": 1.86, "DD-PBE0": 1.87}, "r²SCAN": {"lowest_site": {"film's_bonds_changed": {"broken": {"In–O": 1}}, "neighbours_Å": "O 2.27, O 2.32, O 2.35, In 2.69, In 2.75, In 2.82", "guest's_Bader_charge_e": 0.56, "cell's_moment_μB": 0, "film's_strain_energy_eV": 0.77, "atoms_within_3.6_Å_of_the_guest_xyz": "O -2.17 -0.55 0.38; O 1.38 1.20 1.43; O 1.64 -1.67 0.11; In -0.77 0.80 -2.44; O 0.60 2.18 -1.53; In -0.02 -2.60 0.90; O -1.35 2.20 0.97; O 0.86 -0.51 -2.59; In -0.90 0.61 2.60; O 0.20 -1.20 2.55; In 2.27 2.10 -0.21; In 2.63 -1.27 -1.72; O -1.79 -1.08 -2.73; O -2.36 1.93 -1.73; In -3.23 1.37 0.26"}, "highest_top": {"distance_from_the_lowest_site_Å": 3.4, "film's_bonds_changed_since_then": {"broken": {"In–O": 3}, "made": {"In–O": 1}}, "neighbours_Å": "O 2.04, O 2.05, O 2.37, In 2.54", "guest's_Bader_charge_e": 0.5, "cell's_moment_μB": 0, "highest_filled_level": {"over_the_film's_valence_edge_eV": -0.12, "share_on_the_guest": 0.22}, "film's_strain_energy_eV": 2.75, "atoms_within_3.6_Å_of_the_guest_xyz": "O 1.03 -1.42 1.05; O -0.55 1.65 -1.09; O -1.99 -1.29 -0.06; In 1.63 0.07 -1.94; In -2.17 1.64 0.25; In -0.88 -2.14 1.69; In 1.31 0.16 2.58; O 1.11 -1.94 -1.91; O 2.26 2.03 -1.16; O -0.66 2.21 2.35; O -0.42 -0.76 3.29; O -1.15 -0.07 -3.26; In 0.69 3.32 -0.66; In 2.60 -2.30 -0.15; O 2.98 0.86 1.68"}, "hops": [{"top_eV": 1.84, "neighbours_at_the_top_Å": "O 2.04, O 2.05, O 2.37, In 2.54", "next_site_eV": 0.93, "neighbours_there_Å": "O 2.16, O 2.36, O 2.42, O 2.60, O 2.63, O 2.66, O 2.69, In 2.71, In 2.72, In 2.99", "guest_moves_Å": 5.0, "film's_largest_move_Å": 1.3, "lesser_sites_passed": 1}, {"top_eV": 1.28, "neighbours_at_the_top_Å": "O 2.08, O 2.29, O 2.32, O 2.46, O 2.57, In 2.60, In 2.66, In 2.88", "next_site_eV": 0.7, "neighbours_there_Å": "O 2.11, O 2.16, O 2.36, O 2.36, In 2.62, In 2.72, In 2.75", "guest_moves_Å": 0.5, "film's_largest_move_Å": 1.3, "lesser_sites_passed": 1}, {"top_eV": 1.35, "neighbours_at_the_top_Å": "O 2.16, O 2.20, O 2.29, O 2.32, In 2.60, In 2.62", "next_site_eV": 0.89, "neighbours_there_Å": "O 2.23, O 2.28, O 2.32, O 2.62, In 2.74, In 2.85", "guest_moves_Å": 3.2, "film's_largest_move_Å": 0.9, "lesser_sites_passed": 3}, {"top_eV": 1.64, "neighbours_at_the_top_Å": "O 2.15, O 2.23, O 2.38, O 2.51, O 2.59, In 2.59, In 2.85", "next_site_eV": 1.28, "neighbours_there_Å": "O 2.05, O 2.06, O 2.50, O 2.53, In 2.58, In 2.76", "guest_moves_Å": 2.8, "film's_largest_move_Å": 1.5}, {"top_eV": 1.53, "neighbours_at_the_top_Å": "O 2.10, O 2.33, O 2.34, O 2.40, In 2.68, In 2.69", "next_site_eV": 1.36, "neighbours_there_Å": "O 2.26, O 2.28, O 2.31, O 2.34, In 2.54, O 2.63, In 2.77, In 2.83, In 2.84", "guest_moves_Å": 2.6, "film's_largest_move_Å": 1.0, "lesser_sites_passed": 2}], "film's_bonds_changed_at_the_end": {"broken": {"In–O": 4}, "made": {"In–O": 6}}, "lasting_change_in_the_film_eV": 0.27}}, "cell 2": {"search": "422 pulls and 22 bands met 119 sites and 32 converged saddles, in 12,994 force calls, of which the last 3,911 gained little or nothing.", "barrier_eV": {"r²SCAN": 1.68, "r²SCAN+rVV10": 1.69, "PBEsol": 1.6, "HSE06": 1.65, "DD-PBE0": 1.67}, "r²SCAN": {"lowest_site": {"film's_bonds_changed": "none", "neighbours_Å": "O 2.21, O 2.22, O 2.30, O 2.38, In 2.81", "guest's_Bader_charge_e": 0.56, "cell's_moment_μB": 0, "highest_filled_level": {"over_the_film's_valence_edge_eV": 0.22, "share_on_the_guest": 0.36}, "film's_strain_energy_eV": 0.74, "atoms_within_3.6_Å_of_the_guest_xyz": "O -1.38 0.96 1.43; O 0.22 -1.24 -1.82; O 2.03 0.88 0.63; O 0.24 -2.05 1.19; O -0.32 1.99 -1.90; In -1.78 -1.13 1.85; In 1.44 2.37 -0.74; In -2.05 1.96 -0.47; O -2.41 -1.76 -0.17; In 1.22 -2.87 -0.68; In -1.88 -1.42 -2.23; In 0.50 0.44 -3.18; O 2.38 1.10 -2.17; O -2.98 0.32 -1.68; In 2.07 -1.64 2.24; O 2.84 -1.99 0.27; In 3.41 -0.30 -0.83"}, "highest_top": {"distance_from_the_lowest_site_Å": 11.2, "film's_bonds_changed_since_then": {"broken": {"In–O": 5}, "made": {"In–O": 6}}, "neighbours_Å": "O 2.07, O 2.10, O 2.51, O 2.52, In 2.64, In 2.70, In 3.22", "guest's_Bader_charge_e": 0.54, "cell's_moment_μB": 0, "highest_filled_level": {"over_the_film's_valence_edge_eV": 0.02, "share_on_the_guest": 0.33}, "film's_strain_energy_eV": 2.02, "atoms_within_3.6_Å_of_the_guest_xyz": "O -1.69 1.16 -0.21; O 2.05 -0.26 -0.37; O -0.75 -2.16 -1.05; O 0.45 -0.06 2.47; In 0.99 -1.21 -2.12; In -1.06 1.72 1.80; In 2.19 -0.88 1.70; In -0.76 2.35 -1.68; O -2.15 -0.22 2.10; O 0.06 0.68 -2.96; In -2.49 -1.88 0.81; O 0.84 3.09 -0.43; O -1.08 -2.85 1.84"}, "hops": [{"top_eV": 1.49, "neighbours_at_the_top_Å": "O 2.28, O 2.37, O 2.44, O 2.53, O 2.54, O 2.56, O 2.58, In 2.59, In 2.78, In 2.84", "next_site_eV": 0.49, "neighbours_there_Å": "O 2.17, O 2.18, O 2.42, O 2.65, In 2.68, O 2.70, In 2.84", "guest_moves_Å": 5.9, "film's_largest_move_Å": 0.6, "lesser_sites_passed": 2}, {"top_eV": 1.0, "neighbours_at_the_top_Å": "O 2.08, O 2.10, O 2.45, In 2.88, In 2.94", "next_site_eV": 0.14, "neighbours_there_Å": "O 2.10, O 2.12, O 2.42, In 2.92, In 3.24", "guest_moves_Å": 1.0, "film's_largest_move_Å": 1.8, "lesser_sites_passed": 1}, {"top_eV": 1.15, "top_is": "the highest point of a pull or a band, as no saddle converged", "neighbours_at_the_top_Å": "O 2.10, O 2.13, O 2.20, In 2.60", "next_site_eV": 0.54, "neighbours_there_Å": "O 2.15, O 2.19, O 2.51, O 2.69, In 2.71, In 2.76", "guest_moves_Å": 0.9, "film's_largest_move_Å": 1.2}, {"top_eV": 1.46, "neighbours_at_the_top_Å": "O 2.07, O 2.36, O 2.39, In 2.62, O 2.64, O 2.68, In 2.69", "next_site_eV": 0.08, "neighbours_there_Å": "O 2.07, O 2.08, O 2.44", "guest_moves_Å": 3.9, "film's_largest_move_Å": 0.6, "lesser_sites_passed": 1}, {"top_eV": 0.9, "neighbours_at_the_top_Å": "O 2.10, O 2.11, O 2.50, O 2.68", "next_site_eV": 0.14, "neighbours_there_Å": "O 2.05, O 2.06, O 2.50, In 2.96", "guest_moves_Å": 0.1, "film's_largest_move_Å": 1.9, "lesser_sites_passed": 1}, {"top_eV": 1.68, "neighbours_at_the_top_Å": "O 2.07, O 2.10, O 2.51, O 2.52, In 2.64, In 2.70, In 3.22", "next_site_eV": 0.83, "neighbours_there_Å": "O 2.01, O 2.05, O 2.41, O 2.62, In 2.75", "guest_moves_Å": 3.6, "film's_largest_move_Å": 2.2}], "film's_bonds_changed_at_the_end": {"broken": {"In–O": 7}, "made": {"In–O": 8}}, "lasting_change_in_the_film_eV": 0.59}}}, "doubts": ["Some of these results are doubtful; see the notes after them."], "notes_on_the_results": {"doubts": ["In cell 2 the guest leaves the film damaged, so a lower way probably exists, which may be a collective one."]}, "run_times": ["further relaxations at one charge, in r²SCAN at the searches' cutoff, in our DFT code, 2 runs (106 atoms): 57 to 63 s each on one H100.", "a stretch of the search for hops, in r²SCAN at the searches' cutoff, in our DFT code, 3 runs (106 atoms): 592 to 1,271 s each on one H100.", "bands that could complete a lower chain, in r²SCAN at the searches' cutoff, in our DFT code, 3 runs (106 atoms): 23 to 58 s each on one H100.", "single points in r²SCAN, with the search for lower states, in our DFT code, 8 runs (105 to 106 atoms): 64 to 515 s each on 8 vCPUs (AMD EPYC 9755).", "single points in r²SCAN, then r²SCAN+rVV10, then PBEsol, with the search for lower states, in our DFT code, 6 runs (106 atoms): 204 to 277 s each on 8 vCPUs (AMD EPYC 9755).", "single points in HSE06, then DD-PBE0, with the search for lower states, in our DFT code, 6 runs (106 atoms): 28 to 44 s each on one H100.", "relaxations of the film with the guest taken out, in r²SCAN at the searches' cutoff, in our DFT code, 2 runs (105 atoms): 218 to 265 s each on 4 vCPUs (AMD EPYC 9755)."]}